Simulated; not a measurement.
{"reaction": "SnH3(OEt) → SnH2(OEt) + H", "what": "Loss of H from ethoxotrihydridotin as a radical, in the gas", "ligands": {"OEt": "ethoxo"}, "about": "Each species is calculated as one uncharged molecule in vacuum, in its lowest form found, whatever its form in a real solid, liquid or vapour. Molecules are chosen to fill series, and some have never been made.", "series": ["Loss of H from MH3(OEt) as a radical, in the gas", "Loss of X from Sn(OEt)X3 as a radical, in the gas", "Loss of H from SnH3Z as a radical, in the gas"], "method": {"program": "The DFT code, in Gaussian basis sets, with all electrons and scalar relativity (X2C).", "structures": "Shapes, conformers and spins were searched with the learned potential OrbMol-v2. The lowest few of each spin were then relaxed in PBE0-D3(BJ), which also gave the harmonic vibrations. That used x2c-TZVPPall on C and H, and the energies' basis on other atoms.", "energies": "Single points on those structures, each with a search for lower electronic states, in x2c-TZVPPall (quadruple zeta from K on) with added diffuse functions, and with no counterpoise correction. Open shells are unrestricted, and so is a singlet where that lowers it. Each species has the spin that is lowest in ωB97M-V, which is the main method. ωB97M(2) is a double hybrid.", "CCSD(T)": "On restricted Hartree–Fock orbitals, in x2c-TZVPPall, plus MP2's change on going to x2c-QZVPPall with added diffuse functions. Hf to Hg instead have cc-pwCVTZ-PP and cc-pwCVQZ-PP, with core potentials. The valence is correlated, with any shells just under it, and the rest is frozen. It isn't extrapolated to a complete basis.", "thermal_terms": "An ideal gas at 1 bar, of rigid rotors with PBE0-D3(BJ)'s unscaled harmonic vibrations. The entropy of modes under about 100 cm⁻¹ is damped by Grimme's formula. Only one conformer counts, so entropies and free energies of floppy molecules are rough. All the methods share these terms, and the spin–orbit shift.", "charges_and_bond_orders": "Intrinsic charges and spin populations come from the DFT code's own form of intrinsic atomic orbitals, and bond orders are Wiberg–Mayer indices in similar orbitals.", "spin_orbit_coupling": "Its shift is that of self-consistent two-component PBE0, in a triple-zeta basis with spin–orbit core potentials on heavy atoms. A light degenerate radical has its first-order lowering instead, and a free F, Cl or Br atom has its hydride's shift plus that lowering (an atom's from the DFT code's built-in PBE atom)."}, "check_against_measurements": "On 36 measured main-group bond enthalpies (nearly all to H, halogens or alkyls, and none of them to Ga or In), ωB97M-V is off by a mean of 10 kJ/mol (3.1%), and passes the marks that were set beforehand. Its changes between like molecules are 18% off, and 40 of the 40 clear ones have the right sign. The other methods' mean errors are PBE0-D3(BJ) 4.7% on 39, r²SCAN-D4 5.4% on 39, ωB97M(2) 3.3%, CCSD(T) 3.3% on 38. Cases that the two ωB97M functionals were probably fitted to don't count for those.", "check_of_the_search": "Of 139 random reactions that were searched again, with 2.5 times the effort and other random starts, 0 of 263 species and 2 of 32 saddles came out over 4 kJ/mol lower. The largest fall in a barrier was 41 kJ/mol (13%). The reaction enthalpies moved by a mean of 0.1 kJ/mol (0.04%). That leaves out 1 whose repeat hadn't ended.", "products_less_reactants": {"enthalpy_at_298_K_kJ_per_mol": {"ωB97M-V": 309.0, "PBE0-D3(BJ)": 296.2, "r²SCAN-D4": 294.6, "ωB97M(2)": 312.1, "CCSD(T)": 313.4}, "agreement": "The 5 values agree on its sign. They span 19 kJ/mol, or 6% of ωB97M-V's.", "its_parts_kJ_per_mol": {"ωB97M-V electronic energy": 325.0, "spin–orbit shift": -0.2, "PBE0-D3(BJ) zero-point energy": -20.9, "heating to 298 K": 5.0}, "PBE0-D3(BJ)_entropy_at_298_K_J_per_mol_K": 120, "ωB97M-V_Gibbs_energy_at_1_bar_kJ_per_mol": {"298 K": 273, "500 K": 248, "700 K": 222}, "D3(BJ)_dispersion's_part_of_PBE0's_value_kJ_per_mol": 0.0}, "the_broken_bond_in_PBE0-D3(BJ)": {"ligand": "H", "distances_Å": {"Sn–H": 1.711}, "bond_order": 0.92, "relaxed_force_constant_N_per_m": 218, "ligand's_intrinsic_charge_e": -0.16, "ligand's_Bader_charge_e": -0.35, "electronic_energy_to_part_the_unrelaxed_fragments_kJ_per_mol": 315, "their_relaxation_afterwards_kJ_per_mol": {"the rest": -4, "the ligand": 0}}, "ceilings_on_the_rate": {"method": "A rough ceiling, as no path was searched: the equilibrium constant, times the rate at which the two products would rejoin if every collision of hard spheres 5 Å across did so, and at most kT/h. A barrier to rejoining, a change of spin or the need to line up makes the real rate lower, perhaps by powers of ten. It's the forward rate alone, in the high-pressure limit, so a small molecule at a reactor's pressure can be far slower, and a surface far faster. The rates aren't checked against measurements, and an error of 10 kJ/mol changes one 8-fold at 300 °C. The methods share their entropies, whose error can be tenfold too, and isn't in the spread.", "200 °C": {"log10_of_the_rate_per_s": {"ωB97M-V": -17.2, "PBE0-D3(BJ)": -15.8, "r²SCAN-D4": -15.6, "ωB97M(2)": -17.5, "CCSD(T)": -17.7}, "spread_across_methods_in_powers_of_ten": 2.1, "in_ωB97M-V": {"set_by": "the products' parting", "ΔH_kJ_per_mol": 311, "log10_of_the_prefactor_of_exp(−ΔH/RT)_per_s": 17.2}}, "300 °C": {"log10_of_the_rate_per_s": {"ωB97M-V": -11.2, "PBE0-D3(BJ)": -10.0, "r²SCAN-D4": -9.9, "ωB97M(2)": -11.5, "CCSD(T)": -11.6}, "spread_across_methods_in_powers_of_ten": 1.7, "in_ωB97M-V": {"set_by": "the products' parting", "ΔH_kJ_per_mol": 312, "log10_of_the_prefactor_of_exp(−ΔH/RT)_per_s": 17.2}}, "400 °C": {"log10_of_the_rate_per_s": {"ωB97M-V": -7.0, "PBE0-D3(BJ)": -6.0, "r²SCAN-D4": -5.9, "ωB97M(2)": -7.2, "CCSD(T)": -7.3}, "spread_across_methods_in_powers_of_ten": 1.5, "in_ωB97M-V": {"set_by": "the products' parting", "ΔH_kJ_per_mol": 312, "log10_of_the_prefactor_of_exp(−ΔH/RT)_per_s": 17.2}}}, "species": [{"species": "SnH3(OEt)", "name": "ethoxotrihydridotin", "formula": "C2H8OSn", "spin": "singlet", "starts_relaxed": {"by the learned potential": 24, "by DFT, until clearly higher": 3}, "in_PBE0-D3(BJ)": {"bonds_to_the_centre": [{"ligand": "H", "count": 2, "distances_Å": {"Sn–H": 1.711}, "bond_order": 0.92, "relaxed_force_constant_N_per_m": 218, "ligand's_intrinsic_charge_e": -0.16}, {"ligand": "H", "count": 1, "distances_Å": {"Sn–H": 1.7}, "bond_order": 0.95, "relaxed_force_constant_N_per_m": 228, "ligand's_intrinsic_charge_e": -0.13}, {"ligand": "OEt", "count": 1, "distances_Å": {"Sn–O": 1.969}, "bond_order": 0.72, "relaxed_force_constant_N_per_m": 317, "ligand's_intrinsic_charge_e": -0.49}], "angles_degrees": {"H–Sn–H": [111, 113], "H–Sn–O": [104, 107]}, "centre's_charge_e": {"intrinsic": 0.95, "Bader": 1.67}, "dipole_moment_D": 1.3, "highest_filled_level_eV": -7.46, "orbital_gap_eV": 6.96, "zero_point_energy_kJ_per_mol": 235.8, "entropy_at_298_K_J_per_mol_K": 349, "strongest_harmonic_infrared_bands_[cm⁻¹,km/mol]": [[638, 95], [685, 166], [1141, 139], [1932, 261], [1979, 127]], "atoms_Å": "Sn 0.000 0.000 0.000; H 0.170 0.808 1.499; H -1.032 -1.357 0.147; H -0.429 1.034 -1.279; C 3.777 -1.938 -0.243; C 2.438 -1.570 0.351; O 1.781 -0.669 -0.509; H 4.307 -2.638 0.406; H 4.393 -1.047 -0.371; H 3.642 -2.404 -1.221; H 2.588 -1.125 1.347; H 1.838 -2.481 0.498"}}, {"species": "SnH2(OEt)", "name": "ethoxodihydridotin", "formula": "C2H7OSn", "spin": "doublet", "⟨S²⟩_in_ωB97M-V": 0.753, "starts_relaxed": {"by the learned potential": 32, "by DFT, until clearly higher": 3}, "in_PBE0-D3(BJ)": {"bonds_to_the_centre": [{"ligand": "H", "count": 1, "distances_Å": {"Sn–H": 1.725}, "bond_order": 0.94, "relaxed_force_constant_N_per_m": 199, "ligand's_intrinsic_charge_e": -0.13}, {"ligand": "H", "count": 1, "distances_Å": {"Sn–H": 1.737}, "bond_order": 0.92, "relaxed_force_constant_N_per_m": 190, "ligand's_intrinsic_charge_e": -0.15}, {"ligand": "OEt", "count": 1, "distances_Å": {"Sn–O": 1.978}, "bond_order": 0.82, "relaxed_force_constant_N_per_m": 298, "ligand's_intrinsic_charge_e": -0.45}], "angles_degrees": {"H–Sn–H": [112], "H–Sn–O": [102, 104]}, "centre's_charge_e": {"intrinsic": 0.72, "Bader": 1.28}, "centre's_intrinsic_spin_population": 0.74, "dipole_moment_D": 1.28, "highest_filled_level_eV": -6.07, "orbital_gap_eV": 2.92, "zero_point_energy_kJ_per_mol": 214.9, "entropy_at_298_K_J_per_mol_K": 355, "strongest_harmonic_infrared_bands_[cm⁻¹,km/mol]": [[550, 81], [663, 92], [1136, 142], [1791, 132], [1856, 231]], "atoms_Å": "Sn 0.000 0.000 0.000; H 0.427 -0.308 -1.643; H -0.178 1.696 0.329; C -2.443 -0.969 2.419; C -2.734 -0.307 1.088; O -1.844 -0.710 0.077; H -3.189 -0.686 3.165; H -1.460 -0.670 2.795; H -2.450 -2.054 2.313; H -3.739 -0.583 0.751; H -2.729 0.787 1.208"}}, {"species": "H", "name": "hydrogen atom", "formula": "H", "smiles": "[H]", "spin": "doublet", "⟨S²⟩_in_ωB97M-V": 0.75}], "run_times": ["search over shapes, conformers and spins, with the learned potential OrbMol-v2, 2 runs (11 to 12 atoms): 45 to 57 s each on 4 vCPUs (AMD EPYC).", "PBE0-D3(BJ) relaxations and vibrations, in the DFT code, 3 runs (1 to 12 atoms): 4 to 272 s each on 4 vCPUs (AMD EPYC, Intel Xeon).", "single points in four functionals, with PBE0's charges and bond orders, in the DFT code, 3 runs (1 to 12 atoms): 7 to 112 s each on 4 vCPUs (AMD EPYC, Intel Xeon).", "PBE0 single points without and with spin–orbit coupling, in the DFT code, 3 runs (1 to 12 atoms): 3 to 46 s each on 4 vCPUs (AMD EPYC).", "CCSD(T) in a triple-zeta basis, and MP2 in a quadruple-zeta one, in the DFT code, 2 runs (11 to 12 atoms): 43 to 111 s each on 16 vCPUs (AMD EPYC).", "CCSD(T) in a triple-zeta basis, and MP2 in a quadruple-zeta one, in the DFT code (1 atoms): 2 s on 4 vCPUs (AMD EPYC).", "PBE0-D3(BJ) single points of the two unrelaxed fragments, in the DFT code (11 atoms): 9 s on 4 vCPUs (AMD EPYC)."]}